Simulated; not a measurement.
{"material": "monolayer GeS on Pt₃Sn(111)", "family": "contacts to monolayer semiconductors", "design": {"channel": "GeS", "contact": "Pt3Sn", "face": null}, "system": "monolayer GeS on Pt₃Sn(111)", "channel": "GeS", "contact": "Pt₃Sn", "contact_structure": "L1₂", "contact_face": "(111)", "method": "One unstrained sheet on a slab of the contact, relaxed in r²SCAN+rVV10 by our DFT code, with 0.1 eV of Gaussian smearing, from a structure that the learned potential PET-MAD had chosen and relaxed. The free sheet's HSE06 band edges, with spin–orbit shifts from r²SCAN in VASP, are placed by the electrostatic potential at the sheet's innermost atoms. The values are the cells' weighted mean.", "check_against_measurements": {"summary": "Against published spectra of 18 monolayers on clean conductors (such as those of Bruix et al.), hole barriers were 0.20 eV off (root mean square, and 0.64 at worst), and the change from one channel to another 0.13 eV off, while three monolayer transistors' electron barriers (Xing et al. and Liu et al.) were 0.16 to 0.63 eV under the calculated ones. The change from one contact to another is much less sure: in those spectra it was 0.23 eV off, no better than predicting no change (0.20), and in devices, mostly of thicker flakes that were calculated as one sheet, it was 0.34 eV off against 0.42, a gain that rests on one laboratory's series, with only 5 of 14 large calculated changes measured at half their size or more. One more measured contact gave no result, as its relaxation didn't settle. A later comparison, with one spectrum each of MoSSe, WSSe, PtTe₂, phosphorene, arsenene and PbI₂ (such as that of Sakano et al.), was worse: their hole barriers were 0.38 eV off (0.73 for phosphorene), and a change of channel 0.41 eV, against 0.73 for predicting none. Beyond those, only the dichalcogenides of Mo and W, PtSe₂, InSe and GaSe were compared. The other properties, the metallic compounds and most of the other contacts weren't.", "properties": {"electron barrier": {"bar": "missed, with an error of 0.23 eV in a change of contact in spectra, against 0.20 for predicting no change, though it met the bar in devices and, over all the spectra, for a change of channel", "least_change_taken_as_resolved": "0.45 eV"}, "hole barrier": {"bar": "missed, with an error of 0.23 eV in a change of contact in spectra, against 0.20 for predicting no change, though it met the bar in devices and, over all the spectra, for a change of channel", "least_change_taken_as_resolved": "0.45 eV"}}, "failed": {"a barrier's change between two contacts, against spectra": "an error in a change of 0.23 eV, against a bar of 0.40 and 0.20 for predicting no change, though it beat that against devices"}}, "limits": "This is an ideal, clean and static contact to an undoped sheet, unlike a metal that is evaporated straight onto one. The free sheet's edges are moved rigidly, which leaves out the contact's screening of the gap and the mixing of their states. Barriers read from transistors can be far lower. Only pure Fe, Co and Ni have spin, and no charge density wave is looked for, though a contact's free top layer can relax into one. The sheet can shift one thin slab's work function by up to about 0.3 eV.", "caution": "Some of these results are doubtful; see the notes after them.", "definitions": "The electron barrier is the sheet's conduction edge less the Fermi level, and the hole barrier the Fermi level less its valence edge. The spacing is between the two facing planes of atoms. The work of separation parts the two without letting either relax.", "free_sheet": {"structure": "puckered", "lattice_A": [3.532, 4.607], "ionisation_energy_eV": 5.555, "electron_affinity_eV": 3.155}, "values": {"electron_barrier_eV": 1.117, "hole_barrier_eV": 1.282, "work_function_of_slab_underside_eV": 5.25, "vacuum_level_change_on_adding_sheet_eV": -0.864, "rigid_work_of_separation_J_per_m2": 1.864, "spacing_between_outer_planes_A": 2.397}, "cells": [{"contact_thickness": "4 planes", "contact_strains": [0.0349, -0.0118], "area_A2": 113.91, "weight": 0.5, "values": {"electron_barrier_eV": 1.153, "hole_barrier_eV": 1.246, "work_function_of_slab_underside_eV": 5.251, "vacuum_level_change_on_adding_sheet_eV": -0.839, "rigid_work_of_separation_J_per_m2": 1.951, "spacing_between_outer_planes_A": 2.371}, "largest_force_eV_per_A": 0.027, "structure_from_learned_potential": {"cell_A": [[3.532, 9.213, 0.0], [-10.597, 4.607, 0.0], [0.0, 0.0, 26.41]], "symbols": ["Ge", "Ge", "S", "S", "Ge", "Ge", "S", "S", "Ge", "Ge", "S", "S", "Ge", "Ge", "S", "S", "Ge", "Ge", "S", "S", "Ge", "Ge", "S", "S", "Ge", "Ge", "S", "S", "Pt", "Pt", "Pt", "Pt", "Pt", "Pt", "Pt", "Pt", "Pt", "Pt", "Pt", "Pt", "Sn", "Sn", "Sn", "Sn", "Pt", "Pt", "Pt", "Pt", "Pt", "Pt", "Pt", "Pt", "Pt", "Pt", "Pt", "Pt", "Sn", "Sn", "Sn", "Sn", "Pt", "Pt", "Pt", "Pt", "Pt", "Pt", "Pt", "Pt", "Pt", "Pt", "Pt", "Pt", "Sn", "Sn", "Sn", "Sn", "Pt", "Pt", "Pt", "Pt", "Pt", "Pt", "Pt", "Pt", "Pt", "Pt", "Pt", "Pt", "Sn", "Sn", "Sn", "Sn"], "positions_A": [[-4.025, 12.701, 16.446], [-2.199, 14.73, 19.237], [-3.997, 13.205, 18.932], [-2.112, 14.867, 16.845], [-4.176, 17.569, 16.146], [-2.176, 19.498, 18.86], [-3.981, 18.047, 18.591], [-2.379, 20.361, 16.606], [-0.374, 12.816, 16.856], [1.485, 14.678, 19.41], [-0.363, 13.087, 19.229], [1.444, 15.299, 17.103], [-0.502, 16.389, 16.342], [1.104, 19.476, 18.918], [-0.548, 17.859, 18.273], [1.385, 20.442, 16.628], [3.119, 8.36, 16.562], [5.01, 10.336, 19.333], [3.184, 8.804, 18.939], [5.066, 10.922, 16.999], [3.146, 12.115, 16.466], [4.842, 14.912, 19.148], [3.222, 13.194, 18.698], [4.854, 15.96, 16.927], [2.867, 17.157, 16.577], [4.821, 19.519, 19.232], [2.943, 18.002, 18.83], [4.808, 19.993, 16.903], [-0.931, 5.6, 14.016], [-0.192, -0.153, 14.181], [-6.319, 7.971, 14.174], [-5.359, 2.14, 14.098], [-0.345, 2.817, 14.067], [-6.394, 10.826, 14.137], [-5.637, 5.181, 14.006], [-1.082, 8.44, 14.24], [1.817, 4.668, 14.136], [-4.321, 12.749, 14.032], [-3.5, 7.025, 14.041], [0.88, 10.448, 14.041], [-3.123, 3.982, 14.008], [1.337, 7.323, 13.912], [-8.45, 6.173, 13.935], [-3.939, 9.714, 13.919], [2.355, 6.142, 11.727], [-7.359, 4.991, 11.727], [-2.944, 8.446, 11.727], [-2.061, 2.687, 11.727], [-7.801, 7.87, 11.727], [-3.385, 11.325, 11.727], [-2.502, 5.566, 11.727], [1.913, 9.022, 11.727], [-5.593, 9.597, 11.727], [-4.71, 3.839, 11.727], [-0.294, 7.294, 11.727], [-10.009, 6.142, 11.727], [0.147, 4.415, 11.807], [-6.035, 12.476, 11.807], [-5.152, 6.718, 11.807], [-0.736, 10.173, 11.807], [-5.004, 11.133, 9.465], [-4.121, 5.374, 9.465], [0.294, 8.83, 9.465], [-9.42, 7.678, 9.465], [-4.563, 8.254, 9.465], [-3.68, 2.495, 9.465], [0.736, 5.95, 9.465], [-8.978, 4.799, 9.465], [-2.355, 9.981, 9.465], [-1.472, 4.223, 9.465], [-7.654, 12.285, 9.465], [-6.771, 6.526, 9.465], [-7.212, 9.405, 9.409], [-6.329, 3.647, 9.409], [-1.913, 7.102, 9.409], [-1.03, 1.344, 9.409], [-5.299, 2.303, 7.214], [-0.883, 5.758, 7.214], [0.0, 0.0, 7.214], [-6.182, 8.062, 7.214], [-1.325, 8.638, 7.214], [-0.442, 2.879, 7.214], [-6.623, 10.941, 7.214], [-5.74, 5.182, 7.214], [-2.649, 1.152, 7.214], [1.766, 4.607, 7.214], [-7.948, 3.455, 7.214], [-3.532, 6.91, 7.214], [-3.974, 9.789, 7.0], [-3.091, 4.031, 7.0], [1.325, 7.486, 7.0], [-8.39, 6.334, 7.0]]}, "structure_after_dft": {"cell_A": [[3.532, 9.213, 0.0], [-10.597, 4.607, 0.0], [0.0, 0.0, 26.41]], "symbols": ["Ge", "Ge", "S", "S", "Ge", "Ge", "S", "S", "Ge", "Ge", "S", "S", "Ge", "Ge", "S", "S", "Ge", "Ge", "S", "S", "Ge", "Ge", "S", "S", "Ge", "Ge", "S", "S", "Pt", "Pt", "Pt", "Pt", "Pt", "Pt", "Pt", "Pt", "Pt", "Pt", "Pt", "Pt", "Sn", "Sn", "Sn", "Sn", "Pt", "Pt", "Pt", "Pt", "Pt", "Pt", "Pt", "Pt", "Pt", "Pt", "Pt", "Pt", "Sn", "Sn", "Sn", "Sn", "Pt", "Pt", "Pt", "Pt", "Pt", "Pt", "Pt", "Pt", "Pt", "Pt", "Pt", "Pt", "Sn", "Sn", "Sn", "Sn", "Pt", "Pt", "Pt", "Pt", "Pt", "Pt", "Pt", "Pt", "Pt", "Pt", "Pt", "Pt", "Sn", "Sn", "Sn", "Sn"], "positions_A": [[-4.168, 12.94, 16.415], [-2.137, 14.868, 19.564], [-3.969, 13.401, 19.53], [-2.251, 14.9, 17.145], [-4.447, 17.649, 16.163], [-2.203, 19.593, 18.631], [-4.004, 18.103, 18.479], [-2.51, 20.533, 16.472], [-0.517, 13.157, 16.906], [1.492, 14.786, 19.326], [-0.35, 13.18, 19.297], [1.274, 15.435, 17.078], [-1.242, 16.545, 15.978], [0.988, 19.59, 18.647], [-0.66, 17.984, 17.88], [1.348, 20.698, 16.505], [3.036, 8.582, 16.578], [4.968, 10.426, 19.521], [3.174, 8.85, 19.021], [5.038, 10.978, 17.005], [3.093, 12.151, 16.454], [4.812, 14.986, 19.054], [3.195, 13.25, 18.597], [4.78, 16.151, 16.902], [2.665, 17.158, 16.548], [4.787, 19.588, 19.187], [2.833, 18.11, 18.729], [4.772, 20.069, 16.855], [-0.918, 5.599, 14.0], [-0.213, -0.089, 14.125], [-6.469, 7.951, 14.308], [-5.4, 2.292, 14.115], [-0.412, 2.829, 14.07], [-6.372, 10.773, 14.178], [-5.671, 5.235, 13.964], [-1.177, 8.477, 14.209], [1.744, 4.707, 14.063], [-4.376, 12.73, 13.999], [-3.446, 6.933, 14.047], [0.812, 10.492, 14.032], [-3.145, 4.031, 14.042], [1.304, 7.379, 13.955], [-8.505, 6.144, 13.975], [-3.876, 9.713, 13.93], [2.355, 6.142, 11.744], [-7.359, 4.991, 11.744], [-2.944, 8.446, 11.744], [-2.061, 2.687, 11.744], [-7.801, 7.87, 11.744], [-3.385, 11.325, 11.744], [-2.502, 5.566, 11.744], [1.913, 9.022, 11.744], [-5.593, 9.597, 11.744], [-4.71, 3.839, 11.744], [-0.294, 7.294, 11.744], [-10.009, 6.142, 11.744], [0.147, 4.415, 11.76], [-6.035, 12.476, 11.76], [-5.152, 6.718, 11.76], [-0.736, 10.173, 11.76], [-5.004, 11.133, 9.488], [-4.121, 5.374, 9.488], [0.294, 8.83, 9.488], [-9.42, 7.678, 9.488], [-4.563, 8.254, 9.488], [-3.68, 2.495, 9.488], [0.736, 5.95, 9.488], [-8.978, 4.799, 9.488], [-2.355, 9.981, 9.488], [-1.472, 4.223, 9.488], [-7.654, 12.285, 9.488], [-6.771, 6.526, 9.488], [-7.212, 9.405, 9.386], [-6.329, 3.647, 9.386], [-1.913, 7.102, 9.386], [-1.03, 1.344, 9.386], [-5.299, 2.303, 7.217], [-0.883, 5.758, 7.217], [0.0, 0.0, 7.217], [-6.182, 8.062, 7.217], [-1.325, 8.638, 7.217], [-0.442, 2.879, 7.217], [-6.623, 10.941, 7.217], [-5.74, 5.182, 7.217], [-2.649, 1.152, 7.217], [1.766, 4.607, 7.217], [-7.948, 3.455, 7.217], [-3.532, 6.91, 7.217], [-3.974, 9.789, 7.018], [-3.091, 4.031, 7.018], [1.325, 7.486, 7.018], [-8.39, 6.334, 7.018]]}}, {"contact_thickness": "5 planes", "contact_strains": [0.0349, -0.0118], "area_A2": 113.91, "weight": 0.5, "values": {"electron_barrier_eV": 1.081, "hole_barrier_eV": 1.318, "work_function_of_slab_underside_eV": 5.249, "vacuum_level_change_on_adding_sheet_eV": -0.889, "rigid_work_of_separation_J_per_m2": 1.777, "spacing_between_outer_planes_A": 2.423}, "largest_force_eV_per_A": 0.028, "structure_from_learned_potential": {"cell_A": [[3.532, 9.213, 0.0], [-10.597, 4.607, 0.0], [0.0, 0.0, 28.718]], "symbols": ["Ge", "Ge", "S", "S", "Ge", "Ge", "S", "S", "Ge", "Ge", "S", "S", "Ge", "Ge", "S", "S", "Ge", "Ge", "S", "S", "Ge", "Ge", "S", "S", "Ge", "Ge", "S", "S", "Pt", "Pt", "Pt", "Pt", "Pt", "Pt", "Pt", "Pt", "Pt", "Pt", "Pt", "Pt", "Sn", "Sn", "Sn", "Sn", "Pt", "Pt", "Pt", "Pt", "Pt", "Pt", "Pt", "Pt", "Pt", "Pt", "Pt", "Pt", "Sn", "Sn", "Sn", "Sn", "Pt", "Pt", "Pt", "Pt", "Pt", "Pt", "Pt", "Pt", "Pt", "Pt", "Pt", "Pt", "Sn", "Sn", "Sn", "Sn", "Pt", "Pt", "Pt", "Pt", "Pt", "Pt", "Pt", "Pt", "Pt", "Pt", "Pt", "Pt", "Sn", "Sn", "Sn", "Sn", "Pt", "Pt", "Pt", "Pt", "Pt", "Pt", "Pt", "Pt", "Pt", "Pt", "Pt", "Pt", "Sn", "Sn", "Sn", "Sn"], "positions_A": [[-4.022, 12.708, 18.752], [-2.196, 14.731, 21.554], [-3.994, 13.208, 21.248], [-2.112, 14.87, 19.163], [-4.174, 17.574, 18.453], [-2.175, 19.502, 21.166], [-3.98, 18.051, 20.907], [-2.379, 20.365, 18.912], [-0.371, 12.814, 19.167], [1.486, 14.678, 21.718], [-0.36, 13.086, 21.539], [1.446, 15.3, 19.411], [-0.5, 16.385, 18.652], [1.102, 19.48, 21.221], [-0.547, 17.862, 20.575], [1.387, 20.444, 18.931], [3.118, 8.361, 18.87], [5.009, 10.334, 21.642], [3.184, 8.8, 21.247], [5.068, 10.921, 19.307], [3.147, 12.111, 18.772], [4.84, 14.913, 21.457], [3.223, 13.196, 21.001], [4.854, 15.962, 19.235], [2.866, 17.16, 18.887], [4.823, 19.518, 21.543], [2.941, 18.005, 21.14], [4.809, 19.992, 19.216], [-0.927, 5.593, 16.315], [-0.196, -0.156, 16.49], [-6.322, 7.966, 16.482], [-5.362, 2.137, 16.404], [-0.351, 2.817, 16.374], [-6.392, 10.822, 16.448], [-5.639, 5.186, 16.306], [-1.085, 8.435, 16.55], [1.813, 4.663, 16.443], [-4.326, 12.749, 16.338], [-3.506, 7.024, 16.35], [0.87, 10.443, 16.339], [-3.125, 3.98, 16.323], [1.336, 7.319, 16.225], [-8.454, 6.171, 16.249], [-3.939, 9.71, 16.232], [2.355, 6.142, 14.034], [-7.359, 4.991, 14.034], [-2.944, 8.446, 14.034], [-2.061, 2.687, 14.034], [-7.801, 7.87, 14.034], [-3.385, 11.325, 14.034], [-2.502, 5.566, 14.034], [1.913, 9.022, 14.034], [-5.593, 9.597, 14.034], [-4.71, 3.839, 14.034], [-0.294, 7.294, 14.034], [-10.009, 6.142, 14.034], [0.147, 4.415, 14.091], [-6.035, 12.476, 14.091], [-5.152, 6.718, 14.091], [-0.736, 10.173, 14.091], [-5.004, 11.133, 11.753], [-4.121, 5.374, 11.753], [0.294, 8.83, 11.753], [-9.42, 7.678, 11.753], [-4.563, 8.254, 11.753], [-3.68, 2.495, 11.753], [0.736, 5.95, 11.753], [-8.978, 4.799, 11.753], [-2.355, 9.981, 11.753], [-1.472, 4.223, 11.753], [-7.654, 12.285, 11.753], [-6.771, 6.526, 11.753], [-7.212, 9.405, 11.742], [-6.329, 3.647, 11.742], [-1.913, 7.102, 11.742], [-1.03, 1.344, 11.742], [-5.299, 2.303, 9.477], [-0.883, 5.758, 9.477], [0.0, 0.0, 9.477], [-6.182, 8.062, 9.477], [-1.325, 8.638, 9.477], [-0.442, 2.879, 9.477], [-6.623, 10.941, 9.477], [-5.74, 5.182, 9.477], [-2.649, 1.152, 9.477], [1.766, 4.607, 9.477], [-7.948, 3.455, 9.477], [-3.532, 6.91, 9.477], [-3.974, 9.789, 9.451], [-3.091, 4.031, 9.451], [1.325, 7.486, 9.451], [-8.39, 6.334, 9.451], [-2.061, 2.687, 7.234], [2.355, 6.142, 7.234], [-7.359, 4.991, 7.234], [-2.944, 8.446, 7.234], [1.913, 9.022, 7.234], [-7.801, 7.87, 7.234], [-3.385, 11.325, 7.234], [-2.502, 5.566, 7.234], [0.589, 1.536, 7.234], [-5.593, 9.597, 7.234], [-4.71, 3.839, 7.234], [-0.294, 7.294, 7.234], [-0.736, 10.173, 7.0], [0.147, 4.415, 7.0], [-6.035, 12.476, 7.0], [-5.152, 6.718, 7.0]]}, "structure_after_dft": {"cell_A": [[3.532, 9.213, 0.0], [-10.597, 4.607, 0.0], [0.0, 0.0, 28.718]], "symbols": ["Ge", "Ge", "S", "S", "Ge", "Ge", "S", "S", "Ge", "Ge", "S", "S", "Ge", "Ge", "S", "S", "Ge", "Ge", "S", "S", "Ge", "Ge", "S", "S", "Ge", "Ge", "S", "S", "Pt", "Pt", "Pt", "Pt", "Pt", "Pt", "Pt", "Pt", "Pt", "Pt", "Pt", "Pt", "Sn", "Sn", "Sn", "Sn", "Pt", "Pt", "Pt", "Pt", "Pt", "Pt", "Pt", "Pt", "Pt", "Pt", "Pt", "Pt", "Sn", "Sn", "Sn", "Sn", "Pt", "Pt", "Pt", "Pt", "Pt", "Pt", "Pt", "Pt", "Pt", "Pt", "Pt", "Pt", "Sn", "Sn", "Sn", "Sn", "Pt", "Pt", "Pt", "Pt", "Pt", "Pt", "Pt", "Pt", "Pt", "Pt", "Pt", "Pt", "Sn", "Sn", "Sn", "Sn", "Pt", "Pt", "Pt", "Pt", "Pt", "Pt", "Pt", "Pt", "Pt", "Pt", "Pt", "Pt", "Sn", "Sn", "Sn", "Sn"], "positions_A": [[-4.1, 12.919, 18.713], [-2.137, 14.824, 21.709], [-3.947, 13.354, 21.739], [-2.15, 14.896, 19.276], [-4.189, 17.592, 18.429], [-2.194, 19.653, 21.007], [-3.979, 18.159, 20.845], [-2.443, 20.53, 18.799], [-0.41, 12.97, 19.19], [1.473, 14.718, 21.711], [-0.345, 13.118, 21.581], [1.386, 15.398, 19.416], [-0.612, 16.424, 18.601], [1.103, 19.621, 21.064], [-0.565, 18.023, 20.413], [1.391, 20.615, 18.821], [3.095, 8.608, 18.877], [5.002, 10.395, 21.809], [3.218, 8.813, 21.369], [5.108, 10.972, 19.311], [3.174, 12.148, 18.764], [4.846, 15.03, 21.379], [3.234, 13.287, 20.926], [4.83, 16.152, 19.189], [2.783, 17.243, 18.866], [4.865, 19.552, 21.594], [2.918, 18.088, 21.104], [4.846, 20.064, 19.268], [-0.91, 5.587, 16.285], [-0.213, -0.109, 16.41], [-6.333, 7.937, 16.459], [-5.42, 2.23, 16.398], [-0.402, 2.806, 16.378], [-6.398, 10.794, 16.471], [-5.66, 5.173, 16.284], [-1.125, 8.447, 16.506], [1.806, 4.613, 16.39], [-4.38, 12.735, 16.296], [-3.492, 6.975, 16.335], [0.818, 10.474, 16.302], [-3.135, 4.009, 16.349], [1.332, 7.309, 16.279], [-8.482, 6.165, 16.29], [-3.925, 9.693, 16.24], [2.355, 6.142, 14.036], [-7.359, 4.991, 14.036], [-2.944, 8.446, 14.036], [-2.061, 2.687, 14.036], [-7.801, 7.87, 14.036], [-3.385, 11.325, 14.036], [-2.502, 5.566, 14.036], [1.913, 9.022, 14.036], [-5.593, 9.597, 14.036], [-4.71, 3.839, 14.036], [-0.294, 7.294, 14.036], [-10.009, 6.142, 14.036], [0.147, 4.415, 14.062], [-6.035, 12.476, 14.062], [-5.152, 6.718, 14.062], [-0.736, 10.173, 14.062], [-5.004, 11.133, 11.771], [-4.121, 5.374, 11.771], [0.294, 8.83, 11.771], [-9.42, 7.678, 11.771], [-4.563, 8.254, 11.771], [-3.68, 2.495, 11.771], [0.736, 5.95, 11.771], [-8.978, 4.799, 11.771], [-2.355, 9.981, 11.771], [-1.472, 4.223, 11.771], [-7.654, 12.285, 11.771], [-6.771, 6.526, 11.771], [-7.212, 9.405, 11.724], [-6.329, 3.647, 11.724], [-1.913, 7.102, 11.724], [-1.03, 1.344, 11.724], [-5.299, 2.303, 9.496], [-0.883, 5.758, 9.496], [0.0, 0.0, 9.496], [-6.182, 8.062, 9.496], [-1.325, 8.638, 9.496], [-0.442, 2.879, 9.496], [-6.623, 10.941, 9.496], [-5.74, 5.182, 9.496], [-2.649, 1.152, 9.496], [1.766, 4.607, 9.496], [-7.948, 3.455, 9.496], [-3.532, 6.91, 9.496], [-3.974, 9.789, 9.416], [-3.091, 4.031, 9.416], [1.325, 7.486, 9.416], [-8.39, 6.334, 9.416], [-2.061, 2.687, 7.233], [2.355, 6.142, 7.233], [-7.359, 4.991, 7.233], [-2.944, 8.446, 7.233], [1.913, 9.022, 7.233], [-7.801, 7.87, 7.233], [-3.385, 11.325, 7.233], [-2.502, 5.566, 7.233], [0.589, 1.536, 7.233], [-5.593, 9.597, 7.233], [-4.71, 3.839, 7.233], [-0.294, 7.294, 7.233], [-0.736, 10.173, 7.012], [0.147, 4.415, 7.012], [-6.035, 12.476, 7.012], [-5.152, 6.718, 7.012]]}}], "notes_on_the_results": {"notes": ["in the first cell, the atoms of the sheet's lowest plane lie from 1.91 to 2.84 Å over the contact's top plane, and the barriers are means over places that differ by up to 0.72 eV", "in the second cell, the atoms of the sheet's lowest plane lie from 2.07 to 2.84 Å over the contact's top plane, and the barriers are means over places that differ by up to 0.64 eV", "a bond in the sheet has changed by over 10%, so the barriers only say where the free sheet's edges would lie"]}, "run_times": ["starting structure from the learned potential PET-MAD, 2 runs (92 to 108 atoms): 94 to 139 s each on 16 vCPUs (AMD EPYC, Intel Xeon).", "r²SCAN+rVV10 relaxation in our DFT code (92 atoms): 3,330 s on 16 vCPUs (AMD EPYC).", "r²SCAN+rVV10 single point in our DFT code, 2 runs (92 to 108 atoms): 189 to 291 s each on 60 vCPUs (Intel Xeon).", "r²SCAN+rVV10 single points on the whole and its two parts in our DFT code (92 atoms): 367 s on 16 vCPUs (AMD EPYC).", "r²SCAN+rVV10 relaxation in our DFT code (108 atoms): 1,105 s on 60 vCPUs (AMD EPYC).", "r²SCAN+rVV10 single points on the whole and its two parts in our DFT code (108 atoms): 352 s on 60 vCPUs (Intel Xeon)."]}